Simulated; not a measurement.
{"formula": "Ta5Nb4Rh2", "space_group": "C2/m", "property": "relaxed structure and formation energy", "method": {"name": "r²SCAN", "program": "dft", "known_error": "On alloys and other crystals with few anions or none in our tests, it missed measured formation enthalpies by 0.05 eV per atom and volumes by 1.5% on average. Its competing phases and elements may have used any of our builds. Put on one zero, their energies agreed within 0.13 meV per atom in nine of ten, but about one magnetic run in fifty ended in another state."}, "notes": ["A learned potential took the relaxation's first steps, and DFT finished it. No distortion of lower symmetry was looked for, except any that an order of spins or orbitals brings, so the crystal may be unstable against one.", "The values with spin–orbit coupling rest on a further run, with no atom moved. All the others leave it out.", "The hull is built from a list of measured and predicted phases of these elements, in the same method. Most of those were relaxed by a learned potential and then loosely by DFT, which in a few left the potential's cell as it was.", "In our tests the cohesive energies of 22 transition metals missed by 0.4 eV per atom on average, and a compound carries its elements' errors in proportion.", "The states at the Fermi level are averaged over about 0.1 eV.", "A label such as Ta1 counts that element's sites, in the structure's order.", "The formation energy is relative to bcc Ta, bcc Nb and fcc Rh.", "Our list of phases has no other structure of this formula, so none was compared."], "structure": {"cell": {"a": 16.481, "b": 3.301, "c": 7.194, "beta": 104.96}, "sites": [["Ta", "2a", 0, 0, 0], ["Ta", "4i", 0.2758, 0, 0.3689], ["Ta", "4i", 0.3653, 0, 0.815], ["Nb", "4i", 0.1822, 0, 0.9092], ["Nb", "4i", 0.4544, 0, 0.2733], ["Rh", "4i", 0.0909, 0, 0.4541]], "relaxed_in": "r²SCAN", "before_relaxation": {"source": "a calculated one from the Alexandria database", "space_group": "C2/m", "cell": {"a": 16.612, "b": 3.322, "c": 7.226, "beta": 105.05}, "sites": [["Ta", "2a", 0, 0, 0], ["Ta", "4i", 0.2756, 0, 0.3683], ["Ta", "4i", 0.365, 0, 0.8168], ["Nb", "4i", 0.1821, 0, 0.9086], ["Nb", "4i", 0.4551, 0, 0.2746], ["Rh", "4i", 0.0929, 0, 0.4537]]}}, "values": {"formation_energy_eV_per_atom": -0.222, "energy_above_hull_meV_per_atom": 46, "cohesive_energy_eV_per_atom": 7.17, "band_gap_eV": 0.0, "states_at_fermi_level_per_eV_per_atom": 0.56, "unenhanced_sommerfeld_coefficient_mJ_per_K2_per_mol_of_atoms": 1.31, "density_g_per_cm3": 13.02, "volume_Å3_per_atom": 17.19, "magnetic_order": "none", "formation_energy_with_spin_orbit_eV_per_atom": -0.225, "band_gap_with_spin_orbit_eV": 0.0, "states_at_fermi_level_with_spin_orbit_per_eV_per_atom": 0.57, "dimensions_of_bonding": 3, "is_polar": false, "nearest_neighbours_Å": {"Ta–Rh": 2.78, "Ta–Ta": 2.8, "Nb–Nb": 2.81, "Nb–Rh": 2.81}, "neighbours": {"Ta1": "6 Ta (4 at 2.81 and 2 at 3.30 Å), 6 Nb (4 at 2.81 and 2 at 3.23 Å) and 2 Rh at 3.22 Å", "Ta2": "3 Rh (2 at 2.78 and 1 at 3.26 Å), 7 Ta at 2.80 to 3.30 Å and 4 Nb (2 at 2.81, 1 at 3.19 and 1 at 3.27 Å)", "Ta3": "2 Rh at 2.78 Å, 7 Ta at 2.81 to 3.30 Å and 5 Nb (2 at 2.84 and 3 at 3.19 to 3.26 Å)", "Nb1": "6 Nb (2 at 2.81, 2 at 2.83 and 2 at 3.30 Å), 7 Ta (4 at 2.81 to 2.84 and 3 at 3.23 to 3.27 Å) and 1 Rh at 3.23 Å", "Nb2": "4 Rh (2 at 2.81 and 2 at 2.82 Å), 5 Ta (2 at 2.81, 2 at 3.19 and 1 at 3.25 Å) and 5 Nb (2 at 2.83, 1 at 3.22 and 2 at 3.30 Å)", "Rh": "6 Ta (4 at 2.78, 1 at 3.22 and 1 at 3.26 Å), 5 Nb (2 at 2.81, 2 at 2.82 and 1 at 3.23 Å) and 3 Rh (1 at 3.23 and 2 at 3.30 Å)"}, "lowest_mixture_of_other_formulas": [{"formula": "Ta2NbRh", "space_group": "Ama2", "share_of_atoms": 0.509, "formation_energy_eV_per_atom": -0.349, "structure_is_from": "OQMD"}, {"formula": "Ta4Nb4Rh", "space_group": "I4/mmm", "share_of_atoms": 0.45, "formation_energy_eV_per_atom": -0.186, "structure_is_from": "Alexandria"}, {"formula": "Nb8Rh", "space_group": "I4/mmm", "share_of_atoms": 0.041, "formation_energy_eV_per_atom": -0.157, "structure_is_from": "OQMD"}], "energy_above_that_mixture_meV_per_atom": 46}, "notes_on_the_results": {"notes": ["No lower state came from starting with parallel or opposed spins."]}, "run_times": {"relaxation_and_ground_state": ["The learned potential PET-MAD, first guess at the structure, which DFT may not use (11 atoms): 17 s on 4 vCPUs (AMD EPYC).", "r²SCAN single point, 2 runs (11 atoms): 13 s (192 k-points, light settings) and 14 s (60 k-points, spin-polarised) on 4 vCPUs (AMD EPYC).", "r²SCAN single point, 9 runs: from 9 s (11 atoms, 192 k-points, spin-polarised, light settings) to 28 s (22 atoms, 96 k-points, spin-polarised, light settings) on 16 vCPUs (AMD EPYC), summing to 2.3 min.", "r²SCAN relaxation (11 atoms, 225 k-points, 6 steps): 14 s on 16 vCPUs (AMD EPYC).", "r²SCAN single point with band energies (11 atoms, 240 k-points, bands at 386 k-points): 19 s on 16 vCPUs (AMD EPYC).", "r²SCAN single point with density of states (11 atoms, 108 k-points, 864-point k-mesh for the density of states): 11 s on 16 vCPUs (AMD EPYC).", "r²SCAN+SOC single point with density of states (11 atoms, 108 k-points, 864-point k-mesh for the density of states): 69 s on 16 vCPUs (AMD EPYC).", "Together these used 70 vCPU-minutes."]}}